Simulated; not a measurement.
{"formula": "Cu2CdSnSe2S2", "space_group": "C2", "property": "refractive index and optical absorption", "method": {"name": "r²SCAN by independent particles, moved to HSE06's gap, without excitons, local fields, phonons or spin–orbit coupling", "program": "dft"}, "notes": ["Optical spectrum by independent particles, in the DFT code with r²SCAN, without excitons, local fields, phonons or spin–orbit coupling. Every transition is moved up by 0.74 eV, which makes the least direct gap 0.86 eV, as in HSE06. That is also its band gap.", "The remaining notes are on the crystal's structure and ground state.", "r²SCAN puts Cu's and Ag's filled d levels too high, so such a compound's gap is typically 0.6 to 1.1 eV too narrow, and can close."], "caution": "Some of these results are doubtful; see the notes after them.", "structure": {"cell": {"a": 12.514, "b": 5.706, "c": 5.722, "beta": 116.73}, "sites": [["Cu", "4c", 0.2497, 0, 0.7203], ["Cd", "2a", 0, 0.992, 0], ["Sn", "2b", 0, 0.5105, 0.5], ["Se", "4c", 0.143, 0.2598, 0.8858], ["S", "4c", 0.1374, 0.7453, 0.3945]], "relaxed_in": "r²SCAN", "starting_structure": "a calculated one from the Open Quantum Materials Database"}, "values": {"refractive_index_at_589_nm": null, "onset_of_direct_absorption_at_1_per_μm_eV": null}, "ground_state": {"method": "r²SCAN", "program": "dft", "energy_above_hull_meV_per_atom": 16, "magnetic_order": "none"}, "notes_on_the_results": {"notes": ["The unshifted direct gap is under 0.15 eV. The dipoles grow as one over that gap, and a shift doesn't shrink them, so the absorption near the edge can be far too high. So none of the figures in these notes is given as a value.", "The transition across r²SCAN's least direct gap, at Γ, is allowed: its Kane energy 2|p|²/m is 4.14 eV, as a mean over polarisations. That is summed over the 3 transitions within about 0.03 eV of the lowest.", "Averaged over polarisations, absorption reaches 1 per μm (10⁴ cm⁻¹) at 0.87 eV, which is 0.01 eV above the band gap of 0.86 eV, and 10 per μm at 1.87 eV. At 589 nm (2.10 eV) it is 15 per μm.", "The polarisations' onsets lie close together: their spread, from where one reaches 1 per μm to where all do, is 0.02 eV.", "Up to 8 eV, the mean ε₂ has peaks of 6.5 at 2.4 eV, 9.5 at 4.9 eV and 8.2 at 6.4 eV.", "With the ions held, the mean permittivity is 9.14 in the static limit, for a long-wave index of 3.02 and a birefringence of 0.199. At 589 nm the mean refractive index is 3.26 (3.16 along c, 3.20 along b and 3.40 perpendicular to the bc plane), with a birefringence of 0.236. That photon's energy lies above the direct gap, so the index there is the real part of a complex one, and can change fast with the wavelength. The mean index doesn't rise from 656 nm to 486, where it is 3.17 and 2.65, so it has no Abbe number.", "Sunlight (AM1.5G) offers 52.2 mA/cm² above the band gap of 0.86 eV, of which a film 500 nm thick on a mirror, with no reflection at its front, absorbs 51.9. With only the radiative loss of a perfect absorber with that gap, the film's efficiency would be 27.4%.", "The shift exceeds the gap that it corrects, so the strength of the absorption near the edge is uncertain."], "on_the_method": {"known_error": "Our tests don't cover a spectrum that fails its checks."}}, "run_times": {"this_property": ["HSE06 single point with band energies, 2 runs (8 atoms, 75 k-points): 22 s (bands at 1 k-point) and 53 s (bands at 5 k-points) on 16 vCPUs.", "HSE06 single point (8 atoms, 75 k-points): 37 s on 16 vCPUs (AMD EPYC).", "r²SCAN single point with independent-particle optics, 2 runs (8 atoms, 200 k-points): 38 s (1 k-point for the optics, 11 empty bands) and 13 min (35 empty bands) on 4 vCPUs (AMD EPYC).", "Together these used 86 vCPU-minutes."]}}